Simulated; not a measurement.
{"film": "NiSi", "face": "NiSi(010)", "precursor": "Ni(acac)2", "co_reactants": ["SiHCl3", "H2"], "abbreviations": {"Hacac": "acetylacetone (enol), C5H8O2", "acac": "acetylacetonate, C5H7O2"}, "about": "A calculated cycle of thermal atomic layer deposition (ALD), in growth on one face of the film itself, so it says nothing of nucleation on another material. Its values are calculated, and use a measurement only where they say so. The precursor and the process may never have been tried, and volatility wasn't calculated. * marks an adsorbed species, (g) a gas and (s) a solid. Formulas show which atoms are joined, and no multiple bonds.", "caveat": "In rev-vdW-DF2's tests of this slab with Cl, CO and an adatom, a finer k-mesh than the energies' moved an energy of adsorption by up to 0.01 eV (0.9%), a wider cell (where the site was the same) by 0.05 eV (3.9%), and more held layers by 0.03 eV (2.3%), where the percentages are of those energies' mean size. Large adsorbates in the wide cell also shift the top atoms sideways, by up to 0.5 Å, which those tests don't cover. ", "series": ["Thermal ALD on NiSi(010) with SiHCl3 and then H2, in which the metal's precursor changes", "Thermal ALD on NiSi(010) from Ni(acac)2, in which the co-reactant changes", "Thermal ALD from Ni(acac)2 and SiHCl3 and then H2, in which the film or its face changes"], "conditions": "Ni(acac)2 at 10 Pa for 2 s, then SiHCl3 at 100 Pa for 10 s, then H2 at 100 Pa for 10 s, each followed by 5 s in vacuum.", "method": {"slab": "The slab was cut from the crystal at rev-vdW-DF2's lattice (a = 5.156, b = 3.364, c = 5.600 Å), and is 6.7 Å thick, with its lowest 40% of atoms held and Ni and Si outermost. In rev-vdW-DF2 its surface energy is 16% above that of the lowest face that was tried, (111), at chemical potentials midway between those of the film's equilibria with its two neighbouring solids.", "dft": "Plane-wave PAW DFT in our DFT code. Each adsorbed fragment and each step was calculated alone on a slab about 11 to 14 Å wide. Learned potentials proposed poses and paths, and rev-vdW-DF2 gave the structures and the adsorbates' harmonic vibrations. r²SCAN+rVV10, optB88-vdW and RPBE are single points on those. optB88-vdW is close kin to rev-vdW-DF2, so their agreement shows little. RPBE has no dispersion, and can leave a molecule unbound on those structures, which acts as a false barrier to its landing, so its kinetics means little for bulky precursors.", "network": "The steps were listed by rule: the loss of each ligand, the scissions of small fragments, chosen transfers of H and of ligands, and the ways to volatile products. A step outside that list may be faster. A metal complex or silane that any of our cycles doses is taken only in the pose in which it lands, even where a step makes it on the face. Some have a form that is lower by 0.2 to about 2 eV, so such a step can be far too slow. A larger ligand breaks down only by the one or two routes that a rough search with the learned potential PET-MAD found easiest, and takes H in one order. That choice matters: for one Ru precursor, adding other cycles' carbon fragments cut the growth 7 to 600 times, and the precursor's own deposition thousands of times.", "rates": "Harmonic transition-state theory, on the adsorbates' own modes less a saddle's lowest, with those under 50 cm⁻¹ raised to that, and ideal gases with their full entropy. There's no tunnelling, and equivalent paths count once. Diffusion and a molecule's landing in its adsorbed state are assumed to have no barrier. An atom joins or leaves a solid, with no barrier, as a bare adatom. On a flat face a lone one usually lies well above the solid, so the last ligand may leave more easily at a real step or island. A metal atom can also do so with one of the face's O, as at a kink, and in a further run with one halogen. Either can give etching, which may or may not be real. Where DFT's layers of a compound film's own elements, or of Al or Zn, gather into islands, atoms also pass straight between those and the solids, which can speed etching as well as growth, though a step's values are a lone adatom's. Other atoms first have to leave theirs.", "simulation": "Our own mean-field rate equations, with 15 sites a nm² and nothing fitted to measurements, ran from the clean face for up to 100 cycles. Residues can go on building up for thousands, so even a growth that isn't marked as still changing may later fall, or stop. By-products never return, one with a metal, Si or B but no C or H leaves no faster than its vapour pressure in that functional allows (where it isn't also a reactant, and the calculated solids and 100 Pa of O2 can make it up; RPBE's is often many powers of ten above the others', and can give false etching), and the face keeps its structure. In a cycle, residues stay on top and block the face, and a solid that their chemical potentials favour is only noted. The precursor was also run by itself, on the steps that all its cycles on this face share, and once more with its metal's carbides, nitrides, oxides and phosphides free to grow and one atomic layer of the film within reach. Any carbon of its own can also become graphite, with no barrier, in a third such run, and in no other. In those three its own O, and its N except on a nitride, are crowded as its other fragments are. No other solid has a surface of its own, so the model can miss the growth of an oxide that ends a real window. The cycles ended sooner only where they repeated exactly, or were very slow to integrate. Any others are marked as still changing if their deposit varied by over 5% plus 0.005 atoms a nm² in the last 30, unless they swing. A swing's mean can depend on the time steps. The metal and each calculated compound of the film's two elements can grow, with no barrier to nucleation or to mixing, though a bare metal atom reaches a compound only through its pure solid, and one atomic layer of the earlier film can react in each cycle, or in the whole of a reactant's run by itself. Many windows rest on that depth. Si or B that nothing takes up stays adsorbed, so its dose limits itself by assumption. Bare foreign adatoms that are under 1e-20 a site name no solid, unless the face also holds islands of them, or bare carbon chains.", "crowding": "A fragment's binding weakens as in DFT's layers of it, or of one with the same two or more atoms other than H, and steeply beyond the densest, which a small cell can make too sharp for a large ligand. Any other, and NH3, is raised by the layer's spreading pressure times its van der Waals footprint, and if it's volatile by at most its binding. Any attraction in DFT's layers is left out, unless single atoms gather into islands. A gas with a calculated vapour pressure counts as volatile above 1e-4 Pa, a sharp switch that can itself start or stop the growth. Only this cycle's own layers lend their curves, so another cycle on this face may crowd the same fragment differently. A molecule that may lie on top of the layer takes almost no room, so one that evaporates slowly can pile up past a layer. A metal complex's saddle is raised as its reactants are, and any other by the mean of its two sides. There are no hydrogen bonds between unlike species, so NH3 and H2O are hindered too much. In 5678 of our rev-vdW-DF2 calculations of a fragment or a saddle in a layer of another, made after this rule was chosen, the mean rise was 0.52 eV, and 0.80 eV by this rule, whose mean error was 0.50 eV (77% of the rises' mean size). 40% of those layers were of O, CO, Cl or F, and 75% on pure metals. A full layer can jam, since a step's products need their whole size in it, which can give a false lack of growth. Growth can be very sensitive to those sizes: making one residue 7% smaller cut one cycle's a hundredfold, and giving fragments that differ only in H their own sizes, in place of one, moved some onsets by over 200 K, in several functionals alike. The model also assumes that H crowds only H, that bare metal atoms crowd only each other, that a co-reactant's own O, N, halogen, Si, B, Al or Zn species crowd only each other (but for O beside a halide or oxide precursor), and that all the rest crowd each other. In DFT's layers those groups do crowd each other. The assumption stands in for a real layer's defects and for reactions on top of it, so the groups' amounts can add up to more than a real face holds. One further run has a single group. Where a layer was calculated in two cells, and its lone fragment binds more strongly in the wider one than in the narrower, that gain is left out, as is any smaller repulsion."}, "checks_against_measurements": ["This model missed our pass mark against published processes (70% of each outcome right, and temperatures within 50 K, better than guessing their median and 75% in order). So did an earlier version, whose cases guided its changes. It ran at its own doses, on flat faces, and is fitted to no case, but wasn't built blind to any. Growth counted, self-limited or not, at any temperature that the paper tried, unless one foreign solid stayed favoured. The figures are rev-vdW-DF2's. Its new cases are too few for a pass. Of 6 processes that grew the metal, it grew it in 3, but all of those are just old cases with one more dose. In 6 that grew an oxide or a nitride, it grew no metal, but nothing else either. For 7 precursors, its temperatures of decomposition were a mean 219 K from the published ones (42% of the absolute temperature; +162 K with its sign), or 120 K (23%; +40 K) if their carbon can become graphite, against 85 K for guessing their median. Many of the published ones are only upper bounds, and one is disputed. On the old cases, which are no test of the changes, it grew the metal in 19 of the 24 that did (RPBE in 4, and rev-vdW-DF2 in 2 if every adsorbate crowds every other), and wrongly in 3 of the 11 that didn't. It was off by 78 K (16%; +58 K) in 18 lowest reported temperatures of growth, against 47 K for guessing, and by 267 K (50%; +255 K) in 8 of decomposition, or 126 K (24%; +37 K) with graphite, against 86 K. Temperatures outside 50 to 650 °C count as those ends, and without graphite 9 of the 15 precursors didn't decompose below 650 °C. Most of the processes that grew the metal burn the ligands of Ru, Rh or Ir, and none confirms the model's growth from a chloride, or of a silicide or an aluminide.", "The model also missed our pass mark on published processes for Co, Cu, Ni, Pt, W and four nitrides, with no silicide or aluminide among them. They were listed beforehand, but the model was then changed after runs on closely related cycles, and a few weren't calculated. In rev-vdW-DF2 it grew the metal in 13 of 15 that did (7 if every adsorbate crowds every other, and 4 in RPBE), though two of those were only a Cu precursor's own decomposition. The count stayed at 13 until more of nitrogen's steps were added, which made it 14, but that came after these results had been seen, so the gain is no test. It grew the metal in just 2 of 12 more that had been set aside as poorer tests. It grew a conducting nitride in 2 of 10 that did, and only from 450 °C. Of 28 that gave an oxide, another nitride or nothing, it wrongly grew the conductor in 11 (4 with that crowding), and nothing in 14. With O₂ or O₃ as the only co-reactant, all 12 processes of Co, Cu, Ni and W really gave oxides, but it gave the metal in 7. It was off by a mean 122 K (23% of the absolute temperature; +89 K with its sign) in 11 lowest reported temperatures of growth, most of all on the nitrides, against 79 K for guessing their median. In 11 temperatures of decomposition, many only bounds and none on Cu or Ni, it was off by 264 K (51%; +264 K), or 135 K (26%; +84 K) with graphite, against 66 K. Those figures count as 650 °C the 2 that didn't grow below that, and the 7 that didn't decompose (1 with graphite).", "Against the tabulated enthalpies of 26 whole reactions of 12 precursors (halides, carbonyls and RuO₄), for each molecule of precursor, the mean absolute error was 1.57 eV (47% of the mean size) in rev-vdW-DF2, 1.59 (47%) in r²SCAN+rVV10, 1.94 (57%) in optB88-vdW and 1.76 (52%) in RPBE. Every one was too far uphill in every method, so the methods' spread doesn't show this error. VASP repeated three of them in all but RPBE, and was a further 0.05 to 0.36 eV uphill (2% to 13% of the error). In rev-vdW-DF2, 93 differences between them of over 0.3 eV (5.1 on average) were 15% off, and 95% had the right sign. So rev-vdW-DF2 missed our pass mark (0.5 eV and 15%). For 3 that burn two precursors' ligands, the mean absolute error was 5.53 eV (8.9% of the mean size) in rev-vdW-DF2, 4.46 (7.1%) in r²SCAN+rVV10, 5.67 (9.1%) in optB88-vdW and 4.88 (7.8%) in RPBE. So rev-vdW-DF2 missed our pass mark (the same).", "Against 15 barriers of small molecules on Ru, Rh, Ir and NiAl, derived from measurements (three are those of functionals that match molecular beams, one of them RPBE), the mean absolute error was 0.41 eV (46% of the mean size) in rev-vdW-DF2, 0.50 (55%) in r²SCAN+rVV10, 0.35 (39%) in optB88-vdW and 0.16 (18%) in RPBE. On average rev-vdW-DF2 put the 7 from the gas 0.56 eV (77%) too low, the 5 splittings on the surface 0.29 eV (31%) too low and the 3 recombinations 0.28 eV (22%) too high. In rev-vdW-DF2, 29 differences between them of over 0.2 eV (0.87 on average) were 58% off, and 86% had the right sign. So rev-vdW-DF2 missed our pass mark (0.2 eV and 25%, with differences under 50% off and 85% right in sign). RPBE met it. Trends between faces are barely tested. No measured case had a halogen, a precursor or a large ligand, or was on Mo or a silicide.", "Against 9 binding energies of H, O and small molecules on Ru, Rh and Ir, derived from measurements, the mean absolute error was 0.33 eV (29% of the mean size) in rev-vdW-DF2, 0.49 (43%) in r²SCAN+rVV10, 0.33 (29%) in optB88-vdW and 0.29 (25%) in RPBE. In rev-vdW-DF2, all of them were too strong. RPBE's error is mostly that of NH₃ and two alkanes, which it binds too weakly or not at all. In rev-vdW-DF2, 7 differences between them of over 0.2 eV (0.61 on average) were 25% off, and 100% had the right sign. So rev-vdW-DF2 missed our pass mark (0.2 eV and 25%, with differences under 50% off and 85% right in sign). Trends between faces are barely tested. No measured case had a halogen, a precursor or a large ligand, or was on Mo or a compound."], "this_network": {"fragments": 83, "steps": {"with a saddle": 112, "with no saddle on their lowest proposed path": 3, "with an estimated top": 5, "dropped, since a fragment of theirs falls apart by itself": 1}, "layers": 17}, "how_steps_are_given": "Each functional's list is the reaction energy and the barrier (electronic, in eV), and log10 of the rate constant per second at 200, 300 and 400 °C. All are for the bare face, and count from reactants that lie apart, so crowding changes them. A rate is the constant times each reactant's coverage, and a landing's is for one site at its dose's pressure. The bonds and the prefactor are rev-vdW-DF2's, and the prefactor goes with the electronic barrier at 300 °C. The lists of fastest steps rank only scissions, chosen transfers and desorption, and not additions or most other reverse steps, which may be faster.", "cycle": {"simulation": "rev-vdW-DF2's at 400 °C", "outcome": "self-limited growth, off the film's composition, with solid SiO2 favoured", "its last cycle's balance for each Ni atom, to two figures, without traces but with side reactions, which an endless supply of gas can make huge": "Ni(acac)2(g) + 320 SiHCl3(g) + 1.5 H2(g) → 0.027 Ni31Si12(s) + 0.063 Ni2Si(s) + 0.86 SiCl4(g) + 0.14 CH2CHCHCCH2(g) + 0.99 CH2CCHCCH(g) + 320 SiCl2(g) + 0.78 C2H4(g) + 1.3 C2H2(g) + 0.25 CO(g) + 320 HCl(g) + 3.8 H2O(g)", "doubt": "For its gases to leave at 400 °C, the model's crowding has to weaken their binding: CH2CCHCCH's by at least 1.5 eV. On a real face they may stay, or react in another way.", "route": "One closed route along that cycle's net flows, for one unit of Ni31Si12. Others run beside it, so its net reaction needn't be the balance.", "net": {"reaction": "31 Ni(acac)2(g) + 12 SiHCl3(g) + 43 H2(g) → Ni31Si12(s) + 62 CH2CCHCCH(g) + 36 HCl(g) + 124 H2O(g)", "electronic energy, and free energy at 200, 300 and 400 °C with each gas at 1 bar, in eV": {"rev-vdW-DF2": [240.82, 115.34, 90.83, 66.55], "r²SCAN+rVV10": [264.08, 138.61, 114.09, 89.82], "optB88-vdW": [247.82, 122.34, 97.83, 73.55], "RPBE": [205.41, 79.94, 55.42, 31.15]}, "agreement": "The functionals agree on the sign at 300 °C, where they differ by up to 58.67 eV, or 66% of its mean size.", "by_other_methods": {"about": "Enthalpy at 298 K, partly from measurement. The gases and the solid's free atoms are in each method, in Gaussians, with rev-vdW-DF2's vibrations. The atoms condense by their elements' measured enthalpies of sublimation (CRC Handbook, 2000), and a compound forms from its elements in rev-vdW-DF2. It has no spin–orbit coupling, whose lowering of a heavy atom would put deposition further downhill. No rate or simulation uses it. Against the tabulated enthalpies of 12 reductions of gaseous halides and oxides by H₂, the mean absolute error was 0.46 eV (20% of the mean size) in ωB97M-V, 0.55 (23%) in ωB97M(2) and 0.35 (15%) in CCSD(T). So ωB97M-V missed our pass mark (0.5 eV and 15%). On the 26 reactions by which the slabs' methods were checked, the mean absolute error was 0.72 eV (21% of the mean size) in ωB97M-V, 0.85 (25%) in ωB97M(2) and 0.32 (9.4%) in CCSD(T). On the 3 that burn ligands, the mean absolute error was 1.68 eV (2.7% of the mean size) in ωB97M-V, 1.68 (2.7%) in ωB97M(2) and 0.32 (2.1%) in CCSD(T) (on the 1 that gave a value). No scored case had Rh or Ir. The double hybrid ωB97M(2) can break down on Ni and Co complexes: it gives 4.0 eV for Ni(CO)4 → Ni + 4 CO, over twice CCSD(T)'s 1.9. No scored case had Co.", "enthalpy_at_25_°C_eV": {"CCSD(T)": 215.07, "ωB97M-V": 214.89, "ωB97M(2)": 236.29}}}, "doses": [{"dose": "Ni(acac)2", "sum": "31 Ni(acac)2(g) → 31 Ni* + 62 CH2CCHCCH(g) + 93 H2(g) + 124 O*", "steps": [{"step": "Ni(acac)2(g) → Ni(acac)2*", "times": "31", "rev-vdW-DF2": [-3.76, 0.0, 3.7, 3.7, 3.6], "r²SCAN+rVV10": [-4.14, 0.0, 3.7, 3.7, 3.6], "optB88-vdW": [-3.74, 0.0, 3.7, 3.7, 3.6], "RPBE": [-1.7, 0.0, 3.7, 3.7, 3.6]}, {"step": "Ni(acac)2* → Ni(acac)* + acac*", "times": "31", "note": "Its top isn't a converged saddle, but is held where a learned potential's was.", "rev-vdW-DF2": [-1.42, 0.16, 10.4, 10.7, 10.9], "r²SCAN+rVV10": [-1.78, 0.14, 10.6, 10.9, 11.1], "optB88-vdW": [-1.31, 0.14, 10.6, 10.9, 11.1], "RPBE": [8.6, 9.2, 9.7], "log10_prefactor": 12.2}, {"step": "Ni(acac)* → Ni* + acac*", "times": "31", "note": "Its lowest proposed path had no saddle. Any further barrier is the height of a pose on that path over the lowest one.", "rev-vdW-DF2": [-1.33, 0.68, 6.9, 8.2, 9.2], "r²SCAN+rVV10": [-1.51, 0.69, 6.8, 8.2, 9.1], "optB88-vdW": [-1.33, 0.67, 6.9, 8.3, 9.2], "RPBE": [-1.31, 0.57, 8.0, 9.2, 10.0], "log10_prefactor": 14.2}, {"step": "acac* → CH3C(O)CHC(CH2)O* + H*", "times": "62", "rev-vdW-DF2": [0.0, 1.08, 2.6, 4.3, 5.6], "r²SCAN+rVV10": [-0.13, 1.7, 3.6, 5.0], "optB88-vdW": [0.02, 1.17, 1.7, 3.6, 5.0], "RPBE": [0.07, 1.28, 0.4, 2.6, 4.1], "bonds_at_the_saddle": "C–H 1.65 Å", "log10_prefactor": 13.9}, {"step": "CH3C(O)CHC(CH2)O* → CH2C(O)CHC(CH2)O* + H*", "times": "62", "rev-vdW-DF2": [0.03, 0.89, 4.6, 6.0, 7.0], "r²SCAN+rVV10": [-0.04, 0.92, 4.2, 5.7, 6.8], "optB88-vdW": [0.03, 0.97, 3.7, 5.3, 6.4], "RPBE": [0.19, 1.1, 2.3, 4.1, 5.4], "bonds_at_the_saddle": "C–H 1.60 Å", "log10_prefactor": 13.8}, {"step": "CH2C(O)CHC(CH2)O* → CH2CCHC(CH2)O* + O*", "times": "62", "rev-vdW-DF2": [-0.71, 1.42, -1.0, 1.5, 3.3], "r²SCAN+rVV10": [-0.78, 1.61, -3.0, -0.2, 1.9], "optB88-vdW": [-0.75, 1.45, -1.2, 1.3, 3.1], "RPBE": [-0.63, 1.51, -1.9, 0.7, 2.6], "bonds_at_the_saddle": "C–O 1.96 Å", "log10_prefactor": 14.0}, {"step": "CH2CCHC(CH2)O* → CH2CCHCCH2* + O*", "times": "62", "rev-vdW-DF2": [-0.92, 1.0, 3.0, 4.8, 6.0], "r²SCAN+rVV10": [-1.0, 1.4, 3.4, 4.9], "optB88-vdW": [-0.99, 1.01, 3.0, 4.8, 6.0], "RPBE": [-0.94, 1.03, 2.7, 4.6, 5.9], "bonds_at_the_saddle": "C–O 1.92 Å", "log10_prefactor": 13.6}, {"step": "CH2CCHCCH2* → CH2CCHCCH* + H*", "times": "62", "rev-vdW-DF2": [0.13, 1.28, 1.0, 3.1, 4.6], "r²SCAN+rVV10": [0.04, 1.29, 0.9, 3.0, 4.5], "optB88-vdW": [0.18, 1.31, 0.7, 2.9, 4.4], "RPBE": [0.19, 1.32, 0.6, 2.8, 4.4], "bonds_at_the_saddle": "C–H 1.88 Å", "log10_prefactor": 14.4}, {"step": "CH2CCHCCH* → CH2CCHCCH(g)", "times": "62", "rev-vdW-DF2": [4.48, 4.48, -26.2, -17.9, -12.2], "r²SCAN+rVV10": [5.05, 5.05, -32.2, -22.9, -16.4], "optB88-vdW": [4.28, 4.28, -24.1, -16.2, -10.7], "RPBE": [3.07, 3.07, -11.2, -5.6, -1.6], "log10_prefactor": 21.5}, {"step": "2 H* → H2*", "times": "93", "rev-vdW-DF2": [0.8, 1.15, 1.7, 3.8, 5.2], "r²SCAN+rVV10": [1.01, 1.35, -0.4, 2.0, 3.7], "optB88-vdW": [0.84, 1.24, 0.8, 3.0, 4.6], "RPBE": [0.77, 1.17, 1.5, 3.6, 5.1], "bonds_at_the_saddle": "H–H 1.38 Å", "log10_prefactor": 13.9}, {"step": "H2* → H2(g)", "times": "93", "rev-vdW-DF2": [0.1, 0.1, 13.0, 13.1, 13.1], "r²SCAN+rVV10": [0.2, 0.2, 13.0, 13.1, 13.1], "optB88-vdW": [0.05, 0.05, 13.0, 13.1, 13.1], "RPBE": [-0.11, 0.0, 13.0, 13.1, 13.1], "log10_prefactor": 13.9}]}, {"dose": "SiHCl3", "sum": "24/7 Ni31Si12(s) + 12 SiHCl3(g) → 372/7 Ni2Si(s) + 12 HCl(g) + 24 Cl*", "steps": [{"step": "SiHCl3(g) → SiHCl3*", "times": "12", "rev-vdW-DF2": [-1.02, 0.0, 4.8, 4.8, 4.8], "r²SCAN+rVV10": [-1.24, 0.0, 4.8, 4.8, 4.8], "optB88-vdW": [-0.98, 0.0, 4.8, 4.8, 4.8], "RPBE": [0.14, 0.14, -1.1, -0.7, -0.3]}, {"step": "SiHCl3* → SiCl3* + H*", "times": "12", "rev-vdW-DF2": [-0.49, 0.01, 12.4, 12.4, 12.4], "r²SCAN+rVV10": [-0.56, 0.0, 12.4, 12.4, 12.4], "optB88-vdW": [-0.56, 0.0, 12.5, 12.5, 12.5], "RPBE": [-0.63, 0.0, 12.6, 12.6, 12.6], "bonds_at_the_saddle": "Si–H 1.89 Å", "log10_prefactor": 12.5}, {"step": "SiCl3* → SiCl2* + Cl*", "times": "12", "rev-vdW-DF2": [-0.71, 0.1, 11.0, 11.2, 11.3], "r²SCAN+rVV10": [-0.87, 0.12, 10.9, 11.1, 11.2], "optB88-vdW": [-0.66, 0.17, 10.3, 10.6, 10.8], "RPBE": [-0.67, 0.31, 8.8, 9.4, 9.8], "bonds_at_the_saddle": "Si–Cl 2.67 Å", "log10_prefactor": 12.1}, {"step": "SiCl2* → SiCl* + Cl*", "times": "12", "rev-vdW-DF2": [0.41, 8.3, 9.1, 9.6], "r²SCAN+rVV10": [-0.32, 0.52, 7.1, 8.1, 8.8], "optB88-vdW": [-0.3, 0.41, 8.3, 9.1, 9.6], "RPBE": [-0.4, 0.43, 8.1, 8.9, 9.4], "bonds_at_the_saddle": "Si–Cl 2.30 Å", "log10_prefactor": 12.7}, {"step": "SiCl* → Cl* + Si*", "times": "12", "rev-vdW-DF2": [0.02, 0.48, 7.3, 8.2, 8.8], "r²SCAN+rVV10": [-0.08, 0.54, 6.7, 7.7, 8.4], "optB88-vdW": [0.05, 0.48, 7.3, 8.2, 8.8], "RPBE": [0.17, 0.63, 5.7, 6.9, 7.7], "bonds_at_the_saddle": "Si–Cl 2.17 Å", "log10_prefactor": 12.4}, {"step": "Cl* + H* → HCl*", "times": "12", "rev-vdW-DF2": [1.55, 1.62, -3.3, -0.4, 1.6], "r²SCAN+rVV10": [1.82, 1.88, -6.1, -2.7, -0.3], "optB88-vdW": [1.58, 1.67, -3.8, -0.8, 1.3], "RPBE": [1.44, 1.62, -3.2, -0.3, 1.7], "bonds_at_the_saddle": "Cl–H 1.50 Å", "log10_prefactor": 13.9}, {"step": "HCl* → HCl(g)", "times": "12", "rev-vdW-DF2": [0.23, 0.23, 11.7, 12.0, 12.2], "r²SCAN+rVV10": [0.28, 0.28, 11.2, 11.6, 11.8], "optB88-vdW": [0.26, 0.26, 11.5, 11.8, 12.1], "RPBE": [-0.13, 0.0, 13.0, 13.1, 13.1], "log10_prefactor": 14.1}, {"step": "2/7 Ni31Si12(s) + Si* → 31/7 Ni2Si(s)", "times": "12", "reaction_energy_eV": {"rev-vdW-DF2": -0.96, "r²SCAN+rVV10": -1.01, "optB88-vdW": -0.88, "RPBE": -0.92}}]}, {"dose": "H2", "sum": "372/7 Ni2Si(s) + 31 Ni* + 136 H2(g) + 24 Cl* + 124 O* → 31/7 Ni31Si12(s) + 24 HCl(g) + 124 H2O(g)", "steps": [{"step": "H2(g) → H2*", "times": "136", "rev-vdW-DF2": [-0.1, 0.0, 4.6, 4.6, 4.6], "r²SCAN+rVV10": [-0.2, 0.0, 5.6, 5.4, 5.3], "optB88-vdW": [-0.05, 0.0, 4.1, 4.2, 4.3], "RPBE": [0.11, 0.11, 2.4, 2.8, 3.1]}, {"step": "31/7 Ni2Si(s) → 2/7 Ni31Si12(s) + Si*", "times": "12", "reaction_energy_eV": {"rev-vdW-DF2": 0.96, "r²SCAN+rVV10": 1.01, "optB88-vdW": 0.88, "RPBE": 0.92}}, {"step": "H2* → 2 H*", "times": "136", "rev-vdW-DF2": [-0.8, 0.35, 9.9, 10.4, 10.8], "r²SCAN+rVV10": [-1.01, 0.33, 10.0, 10.5, 10.8], "optB88-vdW": [-0.84, 0.4, 9.4, 10.0, 10.4], "RPBE": [-0.77, 0.39, 9.4, 10.0, 10.4], "bonds_at_the_saddle": "H–H 1.38 Å", "log10_prefactor": 13.5}, {"step": "Cl* + H* → HCl*", "times": "24", "values": "as above"}, {"step": "HCl* → HCl(g)", "times": "24", "values": "as above"}, {"step": "H* + O* → OH*", "times": "124", "rev-vdW-DF2": [0.49, 1.49, -1.9, 0.8, 2.6], "r²SCAN+rVV10": [0.55, 1.73, -4.4, -1.3, 0.9], "optB88-vdW": [0.56, 1.6, -3.0, -0.1, 1.9], "RPBE": [0.38, 1.53, -2.3, 0.5, 2.4], "bonds_at_the_saddle": "O–H 1.37 Å", "log10_prefactor": 13.9}, {"step": "OH* + H* → H2O*", "times": "124", "rev-vdW-DF2": [1.04, 1.2, 0.4, 2.6, 4.1], "r²SCAN+rVV10": [1.22, 1.34, -1.1, 1.3, 3.0], "optB88-vdW": [1.28, -0.4, 1.9, 3.5], "RPBE": [1.02, 1.21, 0.3, 2.4, 4.0], "bonds_at_the_saddle": "O–H 1.23 Å", "log10_prefactor": 13.1}, {"step": "H2O* → H2O(g)", "times": "124", "rev-vdW-DF2": [0.6, 0.6, 9.9, 10.9, 11.6], "r²SCAN+rVV10": [0.77, 0.77, 8.1, 9.4, 10.3], "optB88-vdW": [0.57, 0.57, 10.3, 11.2, 11.8], "RPBE": [0.15, 0.15, 13.0, 13.1, 13.1], "log10_prefactor": 16.2}, {"step": "Ni* → Ni(s)", "times": "31", "reaction_energy_eV": {"rev-vdW-DF2": 0.43, "optB88-vdW": 0.39, "RPBE": 0.47}}, {"step": "Ni(s) + Si* → NiSi(s)", "times": "31", "reaction_energy_eV": {"rev-vdW-DF2": -0.71, "r²SCAN+rVV10": -0.65, "optB88-vdW": -0.7, "RPBE": -0.67}}, {"step": "31/19 NiSi(s) → 1/19 Ni31Si12(s) + Si*", "times": "19", "reaction_energy_eV": {"rev-vdW-DF2": 0.26, "r²SCAN+rVV10": 0.19, "optB88-vdW": 0.28, "RPBE": 0.21}}]}]}, "competing_reactions": {"fastest_steps_of_each_reactant_and_ligand": {"Ni(acac)2*": [{"step": "Ni(acac)2* → Ni(acac)* + acac*", "values": "as above"}, {"step": "Ni(acac)2* → Ni(CH3C(O)CHC(CH2)O)(acac)* + H*", "rev-vdW-DF2": [-0.51, 3.6, 5.3, 6.6], "r²SCAN+rVV10": [-0.7, 1.11, 3.1, 4.9, 6.2], "optB88-vdW": [-0.53, 1.02, 4.0, 5.7, 6.9], "RPBE": [-0.53, 1.03, 3.9, 5.6, 6.8], "bonds_at_the_saddle": "C–H 1.53 Å", "log10_prefactor": 14.6}, {"step": "Ni(acac)2* + H* → Ni(acac)* + Hacac*", "note": "Its top isn't a converged saddle, but is held where a learned potential's was.", "rev-vdW-DF2": [-0.47, 1.3, 3.3, 4.6], "r²SCAN+rVV10": [-0.65, 1.32, -0.7, 1.6, 3.2], "optB88-vdW": [-0.29, 1.22, 0.3, 2.5, 4.0], "RPBE": [0.55, 1.0, 3.0, 4.4], "log10_prefactor": 13.2}, {"step": "Ni(acac)2* → Ni(acac)2(g)", "rev-vdW-DF2": [3.76, 3.76, -20.8, -13.8, -9.0], "r²SCAN+rVV10": [4.14, 4.14, -24.8, -17.1, -11.8], "optB88-vdW": [3.74, 3.74, -20.6, -13.6, -8.8], "RPBE": [1.7, 1.7, 1.2, 4.3, 6.5], "log10_prefactor": 19.2}], "SiHCl3*": [{"step": "SiHCl3* → SiCl3* + H*", "values": "as above"}, {"step": "SiHCl3* → SiHCl2* + Cl*", "rev-vdW-DF2": [-0.59, 0.27, 10.0, 10.5, 10.8], "r²SCAN+rVV10": [-0.68, 0.3, 9.6, 10.2, 10.6], "optB88-vdW": [-0.61, 0.25, 10.1, 10.6, 10.9], "RPBE": [-0.5, 0.26, 10.0, 10.5, 10.8], "bonds_at_the_saddle": "Cl–Si 3.03 Å", "log10_prefactor": 12.8}, {"step": "SiHCl3* → SiHCl3(g)", "rev-vdW-DF2": [1.02, 1.02, 6.6, 8.4, 9.6], "r²SCAN+rVV10": [1.24, 1.24, 4.2, 6.4, 7.9], "optB88-vdW": [0.98, 0.98, 7.0, 8.7, 9.9], "RPBE": [-0.14, 0.0, 13.0, 13.1, 13.1], "log10_prefactor": 17.3}], "H2*": [{"step": "H2* → H2(g)", "values": "as above"}, {"step": "H2* → 2 H*", "values": "as above"}], "acac*": [{"step": "acac* → CH3C(O)CHC(CH2)O* + H*", "values": "as above"}]}, "the_precursor_alone": {"about": "One dose and purge of the precursor on the clean face at 400 °C, in rev-vdW-DF2's simulation.", "gases_given_off_less_taken_up_per_nm2": {"H2(g)": 4.1, "Ni(acac)2(g)": -2.7, "C2H2(g)": 1.4, "CH2CCHCCH(g)": 0.88, "CH2CHCHCCH2(g)": 0.78}, "left_on_each_nm2": {"O*": 6.7, "SiOC(CH3)(CHC(CH3)(O))*": 1.9, "CH2CCHCCH*": 0.9, "Si*": 0.58, "Ni*": 0.58, "CH2CCHC*": 0.18}, "doubt": "For its gases to leave at 400 °C, the model's crowding has to weaken their binding: CH2CCHCCH's by at least 1.5 eV. On a real face they may stay, or react in another way.", "one_of_its_routes": "5 NiSi(s) + Ni(acac)2(g) → 3 Ni2Si(s) + 2 SiOC(CH3)(CHC(CH3)(O))*", "steps": [{"step": "Ni(acac)2(g) → Ni(acac)2*", "values": "as above"}, {"step": "Ni(acac)2* → Ni(acac)* + acac*", "values": "as above"}, {"step": "Ni(acac)* → Ni* + acac*", "values": "as above"}, {"step": "Ni* → Ni(s)", "values": "as above"}, {"step": "SiHOC(CH3)(CHC(CH3)(O))* → SiOC(CH3)(CHC(CH3)(O))* + H*", "times": "2", "rev-vdW-DF2": [-0.24, 0.38, 9.6, 10.3, 10.8], "r²SCAN+rVV10": [-0.28, 0.51, 8.3, 9.2, 9.8], "optB88-vdW": [-0.22, 0.44, 9.0, 9.8, 10.3], "RPBE": [-0.41, 0.23, 11.3, 11.7, 11.9], "bonds_at_the_saddle": "Si–H 2.48 Å", "log10_prefactor": 13.7}, {"step": "acac* + SiH* → SiHOC(CH3)(CHC(CH3)(O))*", "times": "2", "rev-vdW-DF2": [0.66, 0.71, 5.4, 6.7, 7.7], "r²SCAN+rVV10": [0.78, 0.86, 3.9, 5.5, 6.6], "optB88-vdW": [0.57, 0.63, 6.3, 7.4, 8.3], "RPBE": [0.67, 0.74, 5.1, 6.5, 7.5], "bonds_at_the_saddle": "O–Si 2.32 Å", "log10_prefactor": 13.0}, {"step": "2 NiSi(s) → Ni2Si(s) + Si*", "times": "3", "reaction_energy_eV": {"rev-vdW-DF2": 0.1, "r²SCAN+rVV10": 0.01, "optB88-vdW": 0.14, "RPBE": 0.05}}, {"step": "Ni(s) + Si* → NiSi(s)", "values": "as above"}, {"step": "Si* + H* → SiH*", "times": "2", "rev-vdW-DF2": [0.1, 0.22, 10.6, 11.0, 11.2], "r²SCAN+rVV10": [0.2, 0.3, 9.8, 10.3, 10.7], "optB88-vdW": [0.05, 0.21, 10.7, 11.1, 11.3], "RPBE": [0.04, 0.26, 10.2, 10.6, 10.9], "bonds_at_the_saddle": "Si–H 1.96 Å", "log10_prefactor": 12.9}]}, "by_thermodynamics": {"about": "Each reactant's most favourable overall reaction by itself or with the film, whatever its rate, among the calculated solids and this network's gases, by rev-vdW-DF2's free energy at 300 °C.", "Ni(acac)2": {"reaction": "25 NiSi(s) + Ni(acac)2(g) → 13 Ni2Si(s) + 2 SiO2(s) + 10 SiC(s) + 7 H2(g)", "electronic energy, and free energy at 200, 300 and 400 °C with each gas at 1 bar, in eV": {"rev-vdW-DF2": [-10.33, -14.33, -14.87, -15.39], "r²SCAN+rVV10": [-12.26, -16.26, -16.8, -17.32], "optB88-vdW": [-11.49, -15.49, -16.03, -16.55], "RPBE": [-6.59, -10.59, -11.13, -11.65]}, "agreement": "The functionals agree on the sign at 300 °C, where they differ by up to 5.67 eV, or 39% of its mean size."}, "SiHCl3": {"reaction": "1/4 NiSi(s) + SiHCl3(g) → 1/4 NiSi2(s) + 3/4 SiCl4(g) + 1/2 H2(g)", "electronic energy, and free energy at 200, 300 and 400 °C with each gas at 1 bar, in eV": {"rev-vdW-DF2": [0.0, -0.08, -0.09, -0.1], "r²SCAN+rVV10": [-0.03, -0.1, -0.11, -0.12], "optB88-vdW": [0.03, -0.04, -0.05, -0.06], "RPBE": [0.07, 0.0, -0.01, -0.02]}, "agreement": "The functionals agree on the sign at 300 °C, where they differ by up to 0.10 eV."}, "H2": "none"}, "decomposition_in_the_gas": {"method": "Single points in Gaussian bases in our DFT code, on PBE0-D3(BJ) structures, for the single steps that a search with the learned potential OrbMol-v2 found likeliest. Saddles have transition-state theory's rates, and bonds that break without one a ceiling, from rejoining at every collision. The rates are for 10 Pa of the vapour in 100 Pa of N2, and are forward ones alone, so less is lost where the products rejoin. Surfaces, chains and routes of several steps aren't counted, and can be far faster. Against 5 measured rates of silanes' and aluminium alkyls' eliminations at high pressure, the rates were off by a mean factor of 18.1 in ωB97M-V, 19.8 in PBE0-D3(BJ) and 86.0 in r²SCAN-D4. As free-energy barriers, in ωB97M-V, 8 differences between them of over 0.2 eV (0.68 on average) were 29% off, and 100% had the right sign. So ωB97M-V missed our pass mark (tenfold, with differences under 50% off and 85% right in sign). No transition metal's rate was checked, nor the slowing at low pressure. These rates aren't in the simulation.", "Ni(acac)2": {"fastest_at_400_°C": "Ni(acac)2 → Ni(acac)(CH3) + CH3C(O)CHCO", "doubts": ["Some of these results are doubtful; see the notes after them."], "log10 of a ceiling on the calculated channels' forward rate per second at 200, 300 and 400 °C": {"ωB97M-V": [-10.2, -6.0, -3.0], "PBE0-D3(BJ)": [-9.4, -5.3, -2.4], "r²SCAN-D4": [-10.0, -4.3, -0.3], "ωB97M(2)": [-12.4, -6.2, -1.9], "CCSD(T)": [-10.5, -4.7, -0.6]}, "notes_on_the_results": {"doubts": ["The fastest channel, Ni(acac)2 → Ni(acac)(CH3) + CH3C(O)CHCO, needs a change of spin, so its real rate may be lower by many powers of ten.", "ωB97M-V's barrier of Ni(acac)2 → Ni(acac)(CH3) + CH3C(O)CHCO is 31 kJ/mol above CCSD(T)'s 192 (both electronic), so the main value is unsure."]}}, "SiHCl3": {"fastest_at_400_°C": "SiHCl3 → SiCl2 + HCl", "log10 of the calculated channels' forward rate per second at 200, 300 and 400 °C": {"ωB97M-V": [-18.0, -12.5, -8.6], "PBE0-D3(BJ)": [-16.2, -11.0, -7.4], "r²SCAN-D4": [-15.6, -10.5, -7.0], "ωB97M(2)": [-18.8, -13.1, -9.2], "CCSD(T)": [-18.4, -12.8, -8.9]}}, "H2": {"fastest_at_400_°C": "H2 → 2 H", "log10 of a ceiling on the calculated channels' forward rate per second at 200, 300 and 400 °C": {"ωB97M-V": [-39.8, -31.6, -25.8], "PBE0-D3(BJ)": [-38.0, -30.1, -24.5], "r²SCAN-D4": [-39.4, -31.3, -25.6], "ωB97M(2)": [-39.8, -31.6, -25.8], "CCSD(T)": [-40.2, -31.9, -26.1]}}}}, "simulated_growth": {"about": "Simulated every 25 °C. Growth is the metal's atoms a nm² in the last cycle, and counts from 0.15. It's unlimited, as in chemical vapour deposition, if it's over 30 or if a dose of the precursor by itself still deposits over a quarter as much after 200 to 1,900 s of it, on the shared steps, which lack any traps or routes that this cycle's add. That deposit may then still be changing, by tenfold or more. What one reactant deposits otherwise is named at about that share, and etching is a net loss of the metal. Such rates assume an endless supply of gas. Self-limited growth needn't be saturated, since the cycle may clear the residues that stop a reactant by itself. A window is where growth is self-limited, the metal's share of the deposit is within 9 at.% of the film's, the precursor doesn't go on depositing with its residues, and no foreign solid is named. One is named only if it's favoured at the end of every dose (in unlimited growth, of the precursor's), among the elements and the incomplete set of compounds, nearly all binary, that were calculated. The face also has to hold over one atom a nm² of each of its foreign elements, even if only in whole ligands, so a solid may be favoured within a window too. Of several, the one that gains most for each of its atoms is named, though another may be more stable. Where the cycles swing, and no solid passes that test in all of them, one that passes it in over half of them is named. Wherever growth passed those tests as self-limited, up to five cycles were also run with the precursor's dose 100 times as long, and likewise with that of any co-reactant with Al or Zn. The precursor's part of a deposit is its metal, and that co-reactant's is all the rest. Unless that part was then under 4.5 atoms a nm², or under 7.5 times the usual growth, whole runs followed with the dose 10 and 100 times as long, and one that swings gives its mean. A rise from one length to the next is steep if each usual dose's length adds over 0.15 atoms a nm², and over a quarter of the usual growth. Growth doesn't count as self-limited where that part passes 45 atoms a nm² (80 for the precursor on a metal, with a co-reactant of Si or B, or with one of Al or Zn where the precursor alone deposits under 0.15) with or after a steep rise, even if it then levels off. Where the hundredfold dose gave under 45, but over 13.5 and over 22.5 times the usual growth, a dose 1,000 times as long was run too, which counts only if its own rise is steep. All those runs start from the clean face, which a longer dose can poison sooner, so a rise can be missed. The amounts are given up to 400 °C, and not for the further runs. All four functionals put every checked deposition from a halide, a carbonyl or RuO4 too far uphill, by about half of its enthalpy's mean size, so a lack of growth, or etching, may be false even where they agree.", "doubt": "As the precursor lands, a ligand already lets go of much of its hold on the metal, so its binding includes that, and its first barriers aren't those of the whole molecule. Whether a search finds such a form is partly chance, and can make similar precursors' binding differ by over 2 eV. The precursor's carbon has no sink in the model's main runs, so any that stays shuts the face, and limits the growth by assumption. A lack of deposition by the precursor alone, or a window's upper end, is therefore no sign that it's stable. In the other limit, if its carbon can also become graphite with no barrier, which may be too easy, the precursor alone still stops up to 650 °C in rev-vdW-DF2. Other residues, or fragments that don't reach bare C, can still shut the face, so that is no sign of stability either. Near or below the simulated amounts of Ni* and O*, DFT's layers rebuild the face or react, so their saturation is unsure, and a real face may go on reacting.", "rev-vdW-DF2": {"outcomes": {"50 to 375 °C": "no growth of NiSi, with solid SiO2 favoured", "400 to 450 °C": "self-limited growth, off the film's composition, with solid SiO2 favoured", "475 to 575 °C": "self-limited growth, off the film's composition; a dose converts or removes nearly all of the main solid within reach, so the amounts may depend on that assumed depth", "600 °C": "no growth of NiSi; a dose converts or removes nearly all of the main solid within reach, so the amounts may depend on that assumed depth", "625 °C": "etching; a dose converts or removes nearly all of the main solid within reach, so the amounts may depend on that assumed depth", "650 °C": "etching"}, "°C": [100, 150, 200, 250, 300, 350, 400], "Ni in a cycle": [0.014, 0.0056, 0.0073, 0, 0.0092, 0.048, 0.18], "Si in a cycle": [0, 0, 0.0052, 0, 0, 0.021, 0.071], "Ni from the precursor alone, with no sink for its carbon": [0, 0, 0, 0, 0, 0, 0], "Ni from the precursor alone, if its residues can form solids, and its carbon graphite, with no barrier": [0, 0, 0, 0, 0, 0, 0], "still_changing_in_the_last_cycle": "75 to 100 and 200 °C", "C left in broken ligands by its first dose": [23, 23, 23, 21, 21, 20], "at_375_°C_where_the_cycles_give_no_growth": {"left_on_each_nm2": {"O*": 9.7, "Ni*": 5.3}, "most_limiting_step": "OH* + H* → H2O*, in the dose and purge of H2. Its barrier on the bare face is 1.20 eV. Made ten times faster both ways, it raises the growth a few cycles later from 0.095 to 0.17, the most of 37 tried that pile up no residue. Over the last 20 of 200 more cycles the mean growth is 0.17 with that haste, and 0.095 without."}}, "r²SCAN+rVV10": {"outcomes": {"50 to 425 °C": "no growth of NiSi, with solid SiO2 favoured", "450 to 475 °C": "etching, with solid SiO2 favoured", "500 to 525 °C": "etching, with solid SiO2 favoured; a dose converts or removes nearly all of the main solid within reach, so the amounts may depend on that assumed depth", "550 to 650 °C": "etching; a dose converts or removes nearly all of the main solid within reach, so the amounts may depend on that assumed depth"}, "°C": [100, 150, 200, 250, 300, 350, 400], "Ni in a cycle": [0, 0.013, 0, 0, 0.014, 0.074, 0.03], "Si in a cycle": [0, 0, 0, 0, 0.0071, 0.037, 0.015], "Ni from the precursor alone, with no sink for its carbon": [0, 0, 0, 0, 0, 0, 0.0095], "Ni from the precursor alone, if its residues can form solids, and its carbon graphite, with no barrier": [0, 0, 0, 0, 0, 0, 0], "still_changing_in_the_last_cycle": "175 to 225 and 275 °C", "where_the_layer_swings_from_cycle_to_cycle_so_that_the_last_ones'_mean_is_given": "300 °C", "C left in broken ligands by its first dose": [23, 23, 23, 22, 21, 20], "at_400_°C_where_the_cycles_give_no_growth": {"left_on_each_nm2": {"O*": 10, "Ni*": 4.0, "Cl*": 0.92, "NiCl*": 0.14}, "most_limiting_step": "Cl* + H* → HCl*, in the dose and purge of SiHCl3. Its barrier on the bare face is 1.88 eV. Made ten times faster both ways, it raises the growth a few cycles later from 0.03 to 0.28, the most of 38 tried that pile up no residue. Over the last 20 of 200 more cycles the mean growth is 0.28 with that haste, and 0.03 without."}}, "optB88-vdW": {"outcomes": {"50 to 450 °C": "no growth of NiSi, with solid SiO2 favoured", "475 to 500 °C": "etching, with solid SiO2 favoured", "525 to 575 °C": "etching", "600 to 650 °C": "etching; a dose converts or removes nearly all of the main solid within reach, so the amounts may depend on that assumed depth"}, "°C": [100, 150, 200, 250, 300, 350, 400], "Ni in a cycle": [0.013, 0, 0, 0, 0, 0, -0.011], "Si in a cycle": [0, 0, 0, 0, 0, 0, -0.011], "Ni from the precursor alone, with no sink for its carbon": [0, 0, 0, 0, 0, 0, 0], "Ni from the precursor alone, if its residues can form solids, and its carbon graphite, with no barrier": [0, 0, 0, 0, 0, 0, 0], "still_changing_in_the_last_cycle": "125 °C", "C left in broken ligands by its first dose": [23, 23, 20, 20, 18, 11], "at_400_°C_where_the_cycles_give_no_growth": {"left_on_each_nm2": {"O*": 10, "Ni*": 7.0, "NiCl*": 1.6, "Cl*": 0.11}, "most_limiting_step": "OH* + H* → H2O*, in the dose and purge of H2. Its barrier on the bare face is 1.28 eV. Made ten times faster both ways, it raises the growth a few cycles later from -0.011 to 0.022, the most of 25 tried that pile up no residue. Over the last 20 of 200 more cycles the mean growth is 0.022 with that haste, and -0.011 without."}}, "RPBE": {"°C": [100, 150, 200, 250, 300, 350, 400], "Ni in a cycle": [0, 0.015, 0, -0.009, 0, 0.015, 0.048], "Si in a cycle": [-0.0051, 0.0073, 0, -0.0093, 0, 0.0077, 0.023], "Ni from the precursor alone, with no sink for its carbon": [0, 0.0073, 0, 0, 0, 0, 0], "Ni from the precursor alone, if its residues can form solids, and its carbon graphite, with no barrier": [0, 0.0073, 0, 0, 0, 0, 0], "still_changing_in_the_last_cycle": "100 and 275 to 300 °C", "C left in broken ligands by its first dose": [12, 18, 0], "at_400_°C_where_the_cycles_give_no_growth": {"most_limiting_step": "OH* + H* → H2O*, in the dose and purge of H2. Its barrier on the bare face is 1.21 eV. Made ten times faster both ways, it raises the growth a few cycles later from 0.048 to 0.2, the most of 27 tried that pile up no residue. Over the last 20 of 200 more cycles the mean growth is 0.2 with that haste, and 0.048 without."}}, "rev-vdW-DF2, if every adsorbate crowds every other": {"50 to 550 °C": "no growth of NiSi, with solid SiO2 favoured", "575 to 650 °C": "self-limited growth, off the film's composition, with solid SiO2 favoured"}, "rev-vdW-DF2, if a metal atom can join or leave the film with one halogen, as at a kink": {"50 to 375 °C": "no growth of NiSi, with solid SiO2 favoured", "400 to 450 °C": "self-limited growth, off the film's composition, with solid SiO2 favoured", "475 to 575 °C": "self-limited growth, off the film's composition; a dose converts or removes nearly all of the main solid within reach, so the amounts may depend on that assumed depth", "600 °C": "no growth of NiSi; a dose converts or removes nearly all of the main solid within reach, so the amounts may depend on that assumed depth", "625 °C": "etching; a dose converts or removes nearly all of the main solid within reach, so the amounts may depend on that assumed depth", "650 °C": "etching"}}, "one_simulated_cycle": {"about": "Cycle 15 of rev-vdW-DF2's simulation at 400 °C, on each nm². Only the largest amounts are given.", "doses": [{"dose": "Ni(acac)2", "gases_given_off_less_taken_up": {"H2(g)": 0.5, "Ni(acac)2(g)": -0.18, "CH2CCHCCH(g)": 0.18, "C2H2(g)": 0.15, "CH2CHCHCCH2(g)": 0.025, "CO(g)": 0.0065}, "left_after_its_purge": {"O*": 10, "Ni*": 5.7, "CH2CCHCCH*": 0.067}, "change_in_solids": {"Ni2Si(s)": -0.16}}, {"dose": "SiHCl3", "gases_given_off_less_taken_up": {"SiHCl3(g)": -57, "SiCl2(g)": 57, "HCl(g)": 51, "H2(g)": 3.0, "SiCl4(g)": 0.15, "C2H2(g)": 0.076, "CO(g)": 0.037}, "left_after_its_purge": {"O*": 10, "Ni*": 5.2, "Cl*": 4.5, "NiCl*": 1.2, "C2*": 0.1, "NiCl2*": 0.052}, "change_in_solids": {"Ni2Si(s)": 1.6, "Ni31Si12(s)": -0.12, "Ni3Si(s)": -0.055}}, {"dose": "H2", "gases_given_off_less_taken_up": {"HCl(g)": 5.8, "H2(g)": -3.8, "H2O(g)": 0.67, "C2H4(g)": 0.11}, "left_after_its_purge": {"O*": 9.4, "Ni*": 5.6}, "change_in_solids": {"Ni2Si(s)": -1.4, "Ni31Si12(s)": 0.11, "Ni3Si(s)": 0.045}}]}, "simulated_window_up_to_400_°C": {"rev-vdW-DF2": "none", "r²SCAN+rVV10": "none", "optB88-vdW": "none", "RPBE": "none", "agreement": "No functional has one.", "rev-vdW-DF2, if every adsorbate crowds every other": "none", "rev-vdW-DF2, if a metal atom can join or leave the film with one halogen, as at a kink": "none", "self-limited growth, without the window's other conditions": {"rev-vdW-DF2": "400 °C", "r²SCAN+rVV10": "none", "optB88-vdW": "none", "RPBE": "none"}}}